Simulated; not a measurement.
{"formula": "SiO2", "space_group": "Cc", "property": "vacancy", "of": {"defect": "Si vacancy", "charge": 0}, "method": {"name": "r²SCAN supercell, relaxed in a fixed cell", "program": "dft", "known_error": "In 25 pure metals the vacancy's energy was 0.3 eV from the measured one on average and up to 1.1 eV off, and five vacancies other than O's in compounds with a gap were 0.2 to 1.1 eV too low; no alloy or metallic compound was checked, and of magnetic compounds only two oxides, whose O vacancies were 0.3 and 0.9 eV too high."}, "notes": ["Only the neutral defect was calculated, though in a crystal with a gap a charged one may cost less.", "An element's sites are numbered in the order in which the structure lists them.", "The remaining notes are on the crystal's structure and ground state.", "The gap in r²SCAN is typically 20 to 30% too narrow, by our tests."], "caution": "Some of these results are doubtful; see the notes after them.", "values": {"formation_energy_with_its_atom_put_in_its_element_eV": null, "element_as": null, "change_of_net_moment_muB": null}, "structure": {"cell": {"a": 5.053, "b": 8.613, "c": 8.282, "beta": 91.94}, "sites": [["Si", "4a", 0, 0.1262, 0], ["Si", "4a", 0.0026, 0.2096, 0.6257], ["O", "4a", 0.2995, 0.1562, 0.0661], ["O", "4a", 0.301, 0.2705, 0.6041], ["O", "4a", 0.4402, 0.4433, 0.0183], ["O", "4a", 0.4624, 0.328, 0.313]], "relaxed_in": "r²SCAN", "starting_structure": "a calculated one from the Materials Project"}, "ground_state": {"method": "r²SCAN", "program": "dft", "energy_above_hull_meV_per_atom": 8, "magnetic_order": "none"}, "notes_on_the_results": {"notes": ["Those differ slightly, which adds to the error of any difference between the runs, and can by itself fail a check.", "Its energy isn't settled. Of the 62 atoms over 5.0 Å away, it moves 23 by more than the 0.5 Å that is allowed. The largest such move is O's 0.86 Å, so the supercell may be too small for it, or the crystal unstable. In a supercell of 96 atoms that repeats every 11.9 Å, the calculation gave 13.68 eV for the vacancy on Si1, against Si (space group Fd-3m). Relaxed again without the vacancy, the supercell stays 0.10 eV above the undistorted crystal, so the vacancy is set against the undistorted one, with only 0.05 eV taken off for that. A lone vacancy's energy in this crystal may be very different, so nothing here counts as a value. A learned potential (PET-OMat) gave DFT its first guess. 20 further starting structures for DFT had a new bond or two between the vacancy's anions, or one anion moved into the empty site. Those gave no clearly lower form.", "The remaining notes are on the crystal's structure and ground state.", "The crystal lies 8 meV per atom above another structure of this formula, a measured one (COD 9005017) in space group P3_221."]}, "run_times": {"this_property": ["The learned potential PET-OMat, relaxations of a supercell with a vacancy (95 atoms, 2 defect positions): 4.8 min on 16 vCPUs (Intel Xeon).", "r²SCAN relaxation in a fixed cell, 35 runs (9 k-points): from 62 s (95 atoms, 9 steps) to 5.2 min (95 atoms, spin-polarised, 18 steps) on 16 vCPUs, summing to 75 min.", "r²SCAN single point, 62 runs: from 22 s (95 atoms, 12 k-points) to 79 s (95 atoms, 9 k-points, spin-polarised) on 16 vCPUs, summing to 48 min.", "r²SCAN single point, 2 runs (12 atoms): 5 s (72 k-points) and 9 s (96 k-points) on 4 vCPUs (AMD EPYC).", "r²SCAN single point (95 atoms, 9 k-points, spin-polarised): 7.0 min on 16 vCPUs (AMD EPYC).", "r²SCAN relaxation in a fixed cell (95 atoms, 9 k-points, spin-polarised, 2 steps): 8.6 min on 16 vCPUs (AMD EPYC).", "Together these used 38 vCPU-hours.", "Its runs, timed or not, include those on the perfect crystal, but not any shared ones behind its element's energy."]}}